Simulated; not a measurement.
{"material": "amorphous Zr₀.₇Si₀.₃O₁.₂₂N₀.₅₂ on Ge", "family": "amorphous insulators on silicon, germanium and other cubic channels", "design": {"channel": "Ge", "host": "Zr", "guest": "Si", "share": 0.3, "nitrogen": 0.3}, "what": "one periodic stack of amorphous Zr₀.₇Si₀.₃O₁.₂₂N₀.₅₂ and Ge(001), with two interfaces", "formula": "Zr35Ge88N30O71Si15", "method": "A stack is periodic, with two abrupt interfaces on Ge(001), and has no native oxide, interlayer, hydrogen or fixed charge. The insulator has just enough extra anions to take the electrons of the faces' cut bonds. The insulator was melted and quenched between the faces by the learned potential PET-MAD, with every mass set to 25 u, under restraints that keep the channel whole, its back bonds free of anions, the anions apart and the film unpolarised. Then r²SCAN relaxed it for up to about eight steps at one k-point, with the channel's inner planes held, and lined up the two sides by the potentials at their atoms. The insulator's edges are medians over 6 cells of the glass alone, which PET-MAD quenched and r²SCAN relaxed. They are from PBE0 with 1/ε∞ of exact exchange, in one snapshot of PET-MAD's zero-point and 300 K vibrations. The channel's edges are HSE06's at r²SCAN's lattice, with the valence edge raised as spin–orbit coupling raises r²SCAN's. The code is our DFT code, but for the channel's lattice and spin–orbit shift and the glass's ε∞, which are VASP's.", "check_against_measurements": {"summary": "This method failed its check, against internal photoemission from one group on 12 channels and photoemission from seven groups on silicon. Between channels, a change in the insulator's conduction edge over the channel's valence edge was 0.68 eV off (root mean square), where 0.5 was allowed and predicting no change gives 0.70. A change of insulator was 0.69 eV off for electrons, against 0.64, and 0.87 for holes, against 0.92. Without silica, both were about twice as far off as predicting no change. Against internal photoemission, the conduction edges of insulators other than silica lay 0.5 eV too low on silicon, on average, and 0.5 eV too high on germanium. Barriers for holes were 0.7 eV too high on average, and Al₂O₃'s and HfO₂'s on silicon 0.9 to 2.3 eV too high. Nine of the alloy channels weren't compared, SiGe among them. The channel's gap, which the barrier for electrons subtracts, is unchecked, as are the density, the permittivity and the bonds.", "properties": {}}, "caveats": ["The potential feels no long-range field, and it sets where the ions near the interface end up, and so the interface's dipole. Melting eight pairs again in r²SCAN moved their mean barriers by up to 0.7 eV, and the standard errors leave that out.", "A stack has a gap if r²SCAN gives it over 0.3 eV at its one k-point. The others are averaged in, and the mean is unsound if they are the majority.", "By our own rule, a cell is partly crystallised if its cations' strongest Bragg peak is over half a perfect crystal's. Glassy ones have 0.15 to 0.4 of it, and some lie between.", "The hybrid's gaps of these glasses can miss those of real films by about 2 eV either way. Silica's is 9.9 eV against a measured 8.9 (Afanas'ev and Stesmans, 2000)."], "this_stack": {"electron_barrier_ev": 2.342, "hole_barrier_ev": 1.352, "r2scan_gap_at_one_k_point_ev": 0.19}, "mean_of_all_stacks": {"electron_barrier_ev": 2.101, "hole_barrier_ev": 1.594, "percent_with_a_gap": 50.0}, "partly_crystallised": false, "strongest_bragg_peak_of_the_cations": 0.191, "mean_atom_of_the_channel_faces": {"bonds_to_insulator_anions": 1.75, "bonds_to_insulator_cations": 0.062, "bonds_along_the_face": 0.25, "share_with_under_four_bonds": 0.0}, "largest_force_left_ev_angstrom": 0.1, "quench_ps": 13.8, "structure_from_learned_potential": {"lattice_angstrom": [[11.361, 0.0, 0.0], [0.0, 11.361, 0.0], [0.0, 0.0, 33.345]], "sites_fractional": [["Ge", 0.9932, 0.9759, 0.4286], ["Ge", 0.2755, 0.2654, 0.4246], ["Ge", 0.9577, 0.438, 0.42], ["Ge", 0.2907, 0.7818, 0.4248], ["Ge", 0.4965, 0.9965, 0.4273], ["Ge", 0.8067, 0.2664, 0.4219], ["Ge", 0.4824, 0.4845, 0.4252], ["Ge", 0.8021, 0.7654, 0.4343], ["Ge", 0.13, 0.3704, 0.3826], ["Ge", 0.3832, 0.1249, 0.382], ["Ge", 0.1285, 0.8684, 0.3841], ["Ge", 0.3839, 0.6291, 0.3821], ["Ge", 0.6353, 0.3688, 0.388], ["Ge", 0.8977, 0.1189, 0.3798], ["Ge", 0.6343, 0.8639, 0.3896], ["Ge", 0.883, 0.6196, 0.3846], ["Ge", 0.0089, 0.2518, 0.3382], ["Ge", 0.2491, 0.0012, 0.3419], ["Ge", 0.0036, 0.7469, 0.3408], ["Ge", 0.2506, 0.5051, 0.3417], ["Ge", 0.5068, 0.2527, 0.3416], ["Ge", 0.7511, 0.9972, 0.3435], ["Ge", 0.5084, 0.7539, 0.3413], ["Ge", 0.7474, 0.502, 0.3425], ["Ge", 0.125, 0.125, 0.2981], ["Ge", 0.375, 0.375, 0.2981], ["Ge", 0.125, 0.625, 0.2981], ["Ge", 0.375, 0.875, 0.2981], ["Ge", 0.625, 0.125, 0.2981], ["Ge", 0.875, 0.375, 0.2981], ["Ge", 0.625, 0.625, 0.2981], ["Ge", 0.875, 0.875, 0.2981], ["Ge", 0.0, 0.0, 0.2555], ["Ge", 0.25, 0.25, 0.2555], ["Ge", 0.0, 0.5, 0.2555], ["Ge", 0.25, 0.75, 0.2555], ["Ge", 0.5, 0.0, 0.2555], ["Ge", 0.75, 0.25, 0.2555], ["Ge", 0.5, 0.5, 0.2555], ["Ge", 0.75, 0.75, 0.2555], ["Ge", 0.125, 0.375, 0.2129], ["Ge", 0.375, 0.125, 0.2129], ["Ge", 0.125, 0.875, 0.2129], ["Ge", 0.375, 0.625, 0.2129], ["Ge", 0.625, 0.375, 0.2129], ["Ge", 0.875, 0.125, 0.2129], ["Ge", 0.625, 0.875, 0.2129], ["Ge", 0.875, 0.625, 0.2129], ["Ge", 0.0, 0.25, 0.1704], ["Ge", 0.25, 0.0, 0.1704], ["Ge", 0.0, 0.75, 0.1704], ["Ge", 0.25, 0.5, 0.1704], ["Ge", 0.5, 0.25, 0.1704], ["Ge", 0.75, 0.0, 0.1704], ["Ge", 0.5, 0.75, 0.1704], ["Ge", 0.75, 0.5, 0.1704], ["Ge", 0.125, 0.125, 0.1278], ["Ge", 0.375, 0.375, 0.1278], ["Ge", 0.125, 0.625, 0.1278], ["Ge", 0.375, 0.875, 0.1278], ["Ge", 0.625, 0.125, 0.1278], ["Ge", 0.875, 0.375, 0.1278], ["Ge", 0.625, 0.625, 0.1278], ["Ge", 0.875, 0.875, 0.1278], ["Ge", 0.9899, 0.0096, 0.0849], ["Ge", 0.2562, 0.2438, 0.0861], ["Ge", 0.9917, 0.5077, 0.0832], ["Ge", 0.2423, 0.7597, 0.0853], ["Ge", 0.4986, 0.0025, 0.0807], ["Ge", 0.7456, 0.256, 0.0812], ["Ge", 0.5055, 0.498, 0.0869], ["Ge", 0.7532, 0.7504, 0.0829], ["Ge", 0.1237, 0.3719, 0.0498], ["Ge", 0.3724, 0.1304, 0.0351], ["Ge", 0.1232, 0.8972, 0.0431], ["Ge", 0.3748, 0.6264, 0.0513], ["Ge", 0.6344, 0.3983, 0.0377], ["Ge", 0.8723, 0.1329, 0.0363], ["Ge", 0.6319, 0.8765, 0.0389], ["Ge", 0.8771, 0.6363, 0.0344], ["Ge", 0.0356, 0.2425, 0.9999], ["Ge", 0.1812, 0.0684, 0.9984], ["Ge", 0.9969, 0.7921, 0.9954], ["Ge", 0.2692, 0.4806, 0.0122], ["Ge", 0.4798, 0.295, 0.9984], ["Ge", 0.7766, 0.9773, 0.9907], ["Ge", 0.5038, 0.7282, 0.0059], ["Ge", 0.7296, 0.55, 0.9837], ["N", 0.9587, 0.0525, 0.8914], ["O", 0.5184, 0.3562, 0.5123], ["Si", 0.1072, 0.8779, 0.7137], ["Zr", 0.0596, 0.6222, 0.5926], ["Si", 0.7361, 0.0942, 0.6924], ["O", 0.153, 0.9814, 0.6202], ["N", 0.709, 0.5544, 0.7281], ["Si", 0.0417, 0.2363, 0.573], ["O", 0.8796, 0.0108, 0.6243], ["Si", 0.4484, 0.2588, 0.6105], ["Zr", 0.7501, 0.6564, 0.8844], ["O", 0.3122, 0.515, 0.5411], ["O", 0.1206, 0.3514, 0.5552], ["O", 0.2188, 0.8883, 0.5456], ["Zr", 0.2864, 0.8805, 0.9354], ["N", 0.4043, 0.8092, 0.8875], ["N", 0.3973, 0.5365, 0.6856], ["O", 0.568, 0.8774, 0.777], ["O", 0.5042, 0.3671, 0.7221], ["Zr", 0.2353, 0.4348, 0.9285], ["O", 0.8725, 0.122, 0.7049], ["Si", 0.6568, 0.1722, 0.9297], ["Zr", 0.7422, 0.1257, 0.5951], ["Zr", 0.2781, 0.718, 0.7726], ["N", 0.5416, 0.1652, 0.8102], ["O", 0.3596, 0.5338, 0.9066], ["Si", 0.0214, 0.3098, 0.8168], ["N", 0.5708, 0.1422, 0.8895], ["Zr", 0.5008, 0.5256, 0.5259], ["N", 0.1282, 0.5319, 0.6869], ["N", 0.4021, 0.1327, 0.632], ["N", 0.412, 0.0368, 0.7406], ["N", 0.2872, 0.6459, 0.8372], ["O", 0.5778, 0.5797, 0.8754], ["O", 0.3225, 0.0955, 0.8385], ["O", 0.0889, 0.2226, 0.6198], ["O", 0.71, 0.1682, 0.6516], ["O", 0.373, 0.1027, 0.5268], ["O", 0.9391, 0.4018, 0.7901], ["N", 0.3997, 0.7733, 0.9675], ["O", 0.5196, 0.5662, 0.4684], ["Si", 0.6326, 0.1028, 0.8442], ["O", 0.5855, 0.2588, 0.959], ["Si", 0.2313, 0.8887, 0.5957], ["O", 0.1634, 0.0136, 0.7025], ["O", 0.7723, 0.5156, 0.6482], ["N", 0.2994, 0.2898, 0.6868], ["Zr", 0.1497, 0.3639, 0.6634], ["O", 0.564, 0.2313, 0.5825], ["O", 0.8375, 0.5148, 0.856], ["Zr", 0.4257, 0.9998, 0.7993], ["O", 0.9153, 0.4584, 0.712], ["O", 0.7853, 0.2244, 0.9133], ["Zr", 0.3283, 0.0974, 0.6917], ["N", 0.605, 0.9535, 0.8456], ["O", 0.4874, 0.359, 0.6425], ["Zr", 0.5941, 0.2774, 0.7649], ["Zr", 0.9325, 0.2775, 0.7374], ["Zr", 0.4041, 0.2181, 0.8655], ["O", 0.0037, 0.4663, 0.4696], ["O", 0.0935, 0.7822, 0.9529], ["N", 0.092, 0.6539, 0.5349], ["O", 0.6419, 0.5781, 0.557], ["O", 0.177, 0.535, 0.9733], ["Zr", 0.258, 0.6301, 0.6645], ["O", 0.1812, 0.8474, 0.8826], ["O", 0.6371, 0.1221, 0.7259], ["O", 0.4483, 0.9527, 0.669], ["Si", 0.2904, 0.7923, 0.8537], ["O", 0.3775, 0.901, 0.4445], ["N", 0.803, 0.5349, 0.9355], ["Si", 0.415, 0.3866, 0.6839], ["O", 0.0479, 0.2413, 0.6918], ["O", 0.9081, 0.5294, 0.5638], ["Zr", 0.2057, 0.0682, 0.5083], ["Zr", 0.8502, 0.8345, 0.6487], ["N", 0.2026, 0.76, 0.7067], ["Zr", 0.5233, 0.1848, 0.5221], ["Si", 0.8146, 0.5498, 0.6935], ["Zr", 0.7734, 0.6042, 0.5976], ["O", 0.8731, 0.79, 0.8812], ["O", 0.0919, 0.9943, 0.4683], ["N", 0.3543, 0.3784, 0.9793], ["Si", 0.2433, 0.4182, 0.5718], ["N", 0.1915, 0.4908, 0.6131], ["N", 0.584, 0.6146, 0.9762], ["Zr", 0.9947, 0.8819, 0.9102], ["O", 0.4068, 0.0074, 0.9319], ["Si", 0.8692, 0.1615, 0.8759], ["Zr", 0.0363, 0.6357, 0.7288], ["Zr", 0.5858, 0.8262, 0.567], ["Zr", 0.1325, 0.5586, 0.8355], ["O", 0.6836, 0.0374, 0.9487], ["Zr", 0.5435, 0.9293, 0.9052], ["O", 0.7172, 0.948, 0.6859], ["O", 0.8983, 0.2245, 0.577], ["N", 0.0342, 0.2944, 0.9472], ["O", 0.8975, 0.6352, 0.7732], ["O", 0.8329, 0.6778, 0.4775], ["Zr", 0.9507, 0.5837, 0.5082], ["O", 0.3759, 0.9044, 0.5996], ["N", 0.9201, 0.7228, 0.6098], ["O", 0.6794, 0.8757, 0.5219], ["N", 0.8924, 0.8897, 0.9675], ["O", 0.1507, 0.5891, 0.7728], ["O", 0.2604, 0.2645, 0.9015], ["O", 0.9997, 0.896, 0.6789], ["N", 0.5684, 0.0726, 0.4677], ["Zr", 0.7773, 0.4926, 0.7835], ["O", 0.0223, 0.2057, 0.7826], ["O", 0.444, 0.7158, 0.5418], ["N", 0.0403, 0.8266, 0.7557], ["Si", 0.4655, 0.0012, 0.6222], ["O", 0.0392, 0.7028, 0.8375], ["O", 0.431, 0.6259, 0.7765], ["Zr", 0.9271, 0.7853, 0.8015], ["N", 0.5941, 0.986, 0.597], ["O", 0.083, 0.4946, 0.8946], ["O", 0.1423, 0.3796, 0.8237], ["N", 0.1612, 0.0289, 0.9452], ["O", 0.2073, 0.7457, 0.6069], ["O", 0.7041, 0.7245, 0.8248], ["O", 0.2264, 0.1994, 0.468], ["O", 0.8813, 0.6812, 0.6902], ["O", 0.4026, 0.3732, 0.8394], ["Zr", 0.5558, 0.9156, 0.7166], ["O", 0.6326, 0.776, 0.9143], ["Zr", 0.7299, 0.0228, 0.4867], ["Zr", 0.4792, 0.66, 0.9229], ["O", 0.7629, 0.3111, 0.7568], ["Zr", 0.0268, 0.0748, 0.6564], ["O", 0.2519, 0.7168, 0.4706], ["N", 0.8525, 0.9143, 0.4463], ["O", 0.5347, 0.7455, 0.7099], ["O", 0.3711, 0.3822, 0.4395], ["O", 0.3457, 0.3197, 0.5815], ["Zr", 0.5332, 0.5747, 0.7297], ["Si", 0.672, 0.8599, 0.8114], ["N", 0.5992, 0.4546, 0.793], ["N", 0.9631, 0.2735, 0.863], ["N", 0.3058, 0.8604, 0.8078], ["O", 0.7721, 0.1342, 0.8411], ["Zr", 0.9211, 0.4263, 0.9036], ["O", 0.7959, 0.9087, 0.7947], ["O", 0.0906, 0.1296, 0.5452], ["Zr", 0.1034, 0.1692, 0.91], ["Zr", 0.2658, 0.7125, 0.5285], ["Zr", 0.4702, 0.528, 0.8306], ["O", 0.698, 0.1219, 0.5348], ["O", 0.6929, 0.7619, 0.6122], ["O", 0.8056, 0.1788, 0.4649]]}, "structure_after_r2scan": {"lattice_angstrom": [[11.361, 0.0, 0.0], [0.0, 11.361, 0.0], [0.0, 0.0, 33.345]], "sites_fractional": [["Ge", 0.9828, 0.9741, 0.4296], ["Ge", 0.2669, 0.2636, 0.4258], ["Ge", 0.9486, 0.4347, 0.4208], ["Ge", 0.2804, 0.7786, 0.4251], ["Ge", 0.4847, 0.9934, 0.4286], ["Ge", 0.7984, 0.263, 0.4228], ["Ge", 0.4737, 0.4825, 0.4256], ["Ge", 0.7905, 0.7668, 0.4339], ["Ge", 0.1231, 0.3702, 0.3831], ["Ge", 0.376, 0.1235, 0.3823], ["Ge", 0.1212, 0.8692, 0.3842], ["Ge", 0.3774, 0.6283, 0.3821], ["Ge", 0.6286, 0.3672, 0.3883], ["Ge", 0.8902, 0.1172, 0.3802], ["Ge", 0.6265, 0.8657, 0.3892], ["Ge", 0.8775, 0.6188, 0.3847], ["Ge", 0.0047, 0.2484, 0.3388], ["Ge", 0.2456, 0.9988, 0.3419], ["Ge", 0.9999, 0.7447, 0.3413], ["Ge", 0.247, 0.502, 0.342], ["Ge", 0.5024, 0.2507, 0.3421], ["Ge", 0.7476, 0.9953, 0.3435], ["Ge", 0.5047, 0.7516, 0.3414], ["Ge", 0.7446, 0.4994, 0.3427], ["Ge", 0.125, 0.125, 0.2981], ["Ge", 0.375, 0.375, 0.2981], ["Ge", 0.125, 0.625, 0.2981], ["Ge", 0.375, 0.875, 0.2981], ["Ge", 0.625, 0.125, 0.2981], ["Ge", 0.875, 0.375, 0.2981], ["Ge", 0.625, 0.625, 0.2981], ["Ge", 0.875, 0.875, 0.2981], ["Ge", 0.0, 0.0, 0.2555], ["Ge", 0.25, 0.25, 0.2555], ["Ge", 0.0, 0.5, 0.2555], ["Ge", 0.25, 0.75, 0.2555], ["Ge", 0.5, 0.0, 0.2555], ["Ge", 0.75, 0.25, 0.2555], ["Ge", 0.5, 0.5, 0.2555], ["Ge", 0.75, 0.75, 0.2555], ["Ge", 0.125, 0.375, 0.2129], ["Ge", 0.375, 0.125, 0.2129], ["Ge", 0.125, 0.875, 0.2129], ["Ge", 0.375, 0.625, 0.2129], ["Ge", 0.625, 0.375, 0.2129], ["Ge", 0.875, 0.125, 0.2129], ["Ge", 0.625, 0.875, 0.2129], ["Ge", 0.875, 0.625, 0.2129], ["Ge", 0.0, 0.25, 0.1704], ["Ge", 0.25, 0.0, 0.1704], ["Ge", 0.0, 0.75, 0.1704], ["Ge", 0.25, 0.5, 0.1704], ["Ge", 0.5, 0.25, 0.1704], ["Ge", 0.75, 0.0, 0.1704], ["Ge", 0.5, 0.75, 0.1704], ["Ge", 0.75, 0.5, 0.1704], ["Ge", 0.125, 0.125, 0.1278], ["Ge", 0.375, 0.375, 0.1278], ["Ge", 0.125, 0.625, 0.1278], ["Ge", 0.375, 0.875, 0.1278], ["Ge", 0.625, 0.125, 0.1278], ["Ge", 0.875, 0.375, 0.1278], ["Ge", 0.625, 0.625, 0.1278], ["Ge", 0.875, 0.875, 0.1278], ["Ge", 0.9894, 0.0076, 0.085], ["Ge", 0.2549, 0.2457, 0.0866], ["Ge", 0.9925, 0.5077, 0.0838], ["Ge", 0.2427, 0.7586, 0.0865], ["Ge", 0.4975, 0.0023, 0.0821], ["Ge", 0.7462, 0.255, 0.0829], ["Ge", 0.5047, 0.4991, 0.0882], ["Ge", 0.7523, 0.749, 0.083], ["Ge", 0.1223, 0.372, 0.0492], ["Ge", 0.3721, 0.1297, 0.0372], ["Ge", 0.125, 0.8933, 0.0442], ["Ge", 0.368, 0.6201, 0.052], ["Ge", 0.6279, 0.3919, 0.0407], ["Ge", 0.8681, 0.1313, 0.0374], ["Ge", 0.6239, 0.8723, 0.0402], ["Ge", 0.8749, 0.6323, 0.0342], ["Ge", 0.0349, 0.2343, 0.0017], ["Ge", 0.1841, 0.0681, 0.0023], ["Ge", 0.9936, 0.7981, 0.9964], ["Ge", 0.2701, 0.475, 0.0109], ["Ge", 0.4779, 0.2905, 0.0005], ["Ge", 0.7691, 0.9755, 0.9939], ["Ge", 0.4989, 0.7206, 0.0065], ["Ge", 0.7213, 0.5349, 0.9866], ["N", 0.9552, 0.0404, 0.8918], ["O", 0.4947, 0.3511, 0.5148], ["Si", 0.0814, 0.87, 0.7111], ["Zr", 0.0347, 0.62, 0.5907], ["Si", 0.7108, 0.0802, 0.6952], ["O", 0.1258, 0.974, 0.6183], ["N", 0.668, 0.5554, 0.722], ["Si", 0.0213, 0.2317, 0.5737], ["O", 0.8526, 0.0052, 0.6244], ["Si", 0.4252, 0.2534, 0.6125], ["Zr", 0.7447, 0.6408, 0.8874], ["O", 0.2867, 0.5143, 0.5434], ["O", 0.0989, 0.3486, 0.5571], ["O", 0.1999, 0.8871, 0.5446], ["Zr", 0.2752, 0.8683, 0.9403], ["N", 0.3877, 0.7951, 0.8912], ["N", 0.3659, 0.5238, 0.6868], ["O", 0.5504, 0.8677, 0.7795], ["O", 0.4659, 0.3579, 0.7273], ["Zr", 0.2319, 0.4306, 0.9252], ["O", 0.8456, 0.1056, 0.7097], ["Si", 0.6496, 0.1601, 0.9329], ["Zr", 0.7186, 0.1227, 0.5973], ["Zr", 0.2474, 0.7078, 0.779], ["N", 0.5279, 0.1592, 0.8139], ["O", 0.3584, 0.5207, 0.8996], ["Si", 0.991, 0.3112, 0.8187], ["N", 0.5587, 0.1367, 0.8935], ["Zr", 0.4759, 0.5215, 0.5264], ["N", 0.1015, 0.5148, 0.6913], ["N", 0.3751, 0.1261, 0.6317], ["N", 0.3879, 0.0269, 0.7426], ["N", 0.2272, 0.6538, 0.8419], ["O", 0.5723, 0.5704, 0.8763], ["O", 0.311, 0.0826, 0.8435], ["O", 0.0716, 0.2129, 0.62], ["O", 0.6861, 0.156, 0.6546], ["O", 0.3561, 0.098, 0.5303], ["O", 0.8897, 0.3821, 0.793], ["N", 0.3807, 0.7462, 0.971], ["O", 0.5045, 0.562, 0.4696], ["Si", 0.6189, 0.0964, 0.8478], ["O", 0.59, 0.2467, 0.9649], ["Si", 0.2081, 0.8831, 0.5946], ["O", 0.14, 0.0051, 0.7003], ["O", 0.7587, 0.5051, 0.6459], ["N", 0.2701, 0.2772, 0.6886], ["Zr", 0.1228, 0.3531, 0.6644], ["O", 0.543, 0.2274, 0.5849], ["O", 0.8754, 0.5312, 0.8642], ["Zr", 0.4092, 0.9921, 0.8019], ["O", 0.8787, 0.4665, 0.7168], ["O", 0.7805, 0.2065, 0.9178], ["Zr", 0.3053, 0.0888, 0.6922], ["N", 0.5877, 0.9482, 0.8488], ["O", 0.4659, 0.3446, 0.6473], ["Zr", 0.569, 0.2652, 0.7649], ["Zr", 0.9044, 0.2604, 0.7391], ["Zr", 0.3958, 0.2112, 0.8661], ["O", 0.9876, 0.4607, 0.471], ["O", 0.0873, 0.7858, 0.9531], ["N", 0.067, 0.6555, 0.5329], ["O", 0.6164, 0.5722, 0.557], ["O", 0.1833, 0.5319, 0.9717], ["Zr", 0.2262, 0.6157, 0.6652], ["O", 0.1729, 0.861, 0.8856], ["O", 0.61, 0.1066, 0.7285], ["O", 0.4279, 0.9502, 0.6696], ["Si", 0.2711, 0.7907, 0.8572], ["O", 0.3685, 0.8954, 0.4451], ["N", 0.7887, 0.5075, 0.9387], ["Si", 0.3856, 0.3741, 0.6868], ["O", 0.0122, 0.2363, 0.6912], ["O", 0.8852, 0.5265, 0.5617], ["Zr", 0.1909, 0.0665, 0.5096], ["Zr", 0.8217, 0.8289, 0.6477], ["N", 0.1674, 0.7465, 0.7048], ["Zr", 0.5058, 0.1796, 0.524], ["Si", 0.7834, 0.5501, 0.6912], ["Zr", 0.7504, 0.5982, 0.5962], ["O", 0.8438, 0.7698, 0.9054], ["O", 0.0835, 0.9923, 0.4685], ["N", 0.3603, 0.378, 0.9784], ["Si", 0.2196, 0.4176, 0.5742], ["N", 0.1627, 0.4892, 0.6152], ["N", 0.5776, 0.6035, 0.9795], ["Zr", 0.9878, 0.8627, 0.9044], ["O", 0.4082, 0.9826, 0.9427], ["Si", 0.8606, 0.1496, 0.8789], ["Zr", 0.007, 0.63, 0.7284], ["Zr", 0.563, 0.8227, 0.5664], ["Zr", 0.0662, 0.5751, 0.8402], ["O", 0.6735, 0.0245, 0.9514], ["Zr", 0.5344, 0.9165, 0.9089], ["O", 0.69, 0.935, 0.6879], ["O", 0.8785, 0.2207, 0.5797], ["N", 0.0337, 0.2819, 0.9489], ["O", 0.8689, 0.634, 0.7759], ["O", 0.8052, 0.6738, 0.4764], ["Zr", 0.9268, 0.5822, 0.5066], ["O", 0.3511, 0.8972, 0.6012], ["N", 0.8954, 0.7149, 0.6096], ["O", 0.6631, 0.8738, 0.523], ["N", 0.8935, 0.9015, 0.9731], ["O", 0.1024, 0.5986, 0.7784], ["O", 0.2517, 0.2602, 0.9014], ["O", 0.9734, 0.8901, 0.677], ["N", 0.553, 0.0679, 0.4699], ["Zr", 0.7514, 0.4867, 0.7732], ["O", 0.0075, 0.2072, 0.7845], ["O", 0.4212, 0.7128, 0.5421], ["N", 0.0167, 0.8282, 0.7542], ["Si", 0.4407, 0.996, 0.6222], ["O", 0.9925, 0.7569, 0.8467], ["O", 0.3941, 0.6034, 0.7818], ["Zr", 0.8989, 0.7958, 0.7974], ["N", 0.5694, 0.9814, 0.5968], ["O", 0.0791, 0.4948, 0.8998], ["O", 0.0962, 0.4033, 0.8251], ["N", 0.1696, 0.0324, 0.9495], ["O", 0.1821, 0.7406, 0.6046], ["O", 0.7026, 0.7333, 0.8307], ["O", 0.22, 0.1986, 0.4697], ["O", 0.8502, 0.6808, 0.6901], ["O", 0.3854, 0.3596, 0.8365], ["Zr", 0.5252, 0.9094, 0.7188], ["O", 0.6127, 0.7626, 0.9189], ["Zr", 0.7162, 0.0196, 0.4882], ["Zr", 0.4667, 0.6473, 0.9233], ["O", 0.7307, 0.3043, 0.7481], ["Zr", 0.0037, 0.0654, 0.6543], ["O", 0.2375, 0.7108, 0.4699], ["N", 0.8454, 0.9113, 0.4491], ["O", 0.4753, 0.7418, 0.7157], ["O", 0.3621, 0.3812, 0.4394], ["O", 0.3241, 0.3232, 0.5852], ["Zr", 0.4922, 0.5726, 0.7304], ["Si", 0.6544, 0.8601, 0.814], ["N", 0.587, 0.4466, 0.7947], ["N", 0.9475, 0.2673, 0.8661], ["N", 0.2976, 0.8511, 0.811], ["O", 0.7593, 0.1239, 0.8452], ["Zr", 0.9224, 0.4126, 0.9098], ["O", 0.7714, 0.9176, 0.7942], ["O", 0.0699, 0.1277, 0.5448], ["Zr", 0.1011, 0.1528, 0.9112], ["Zr", 0.2428, 0.7097, 0.5281], ["Zr", 0.459, 0.512, 0.8323], ["O", 0.6817, 0.1183, 0.5363], ["O", 0.6692, 0.7551, 0.6122], ["O", 0.7908, 0.1766, 0.4658]]}, "definitions": "The barrier for holes is the channel's valence edge less the insulator's, and that for electrons is the insulator's conduction edge less the channel's. By our own rule, the glass's valence edge passes over one filled level for every 20 anions, which in oxides usually puts it 0.2 to 0.7 eV under the highest, and with nitrogen can put it further. Its conduction edge passes over up to as many empty levels that are spread over fewer than ten atoms.", "run_times": ["r²SCAN and HSE06 on the channel's crystal in our DFT code (8 atoms): 44 s on 16 vCPUs (Intel Xeon).", "melt, quench and vibrations of the glass with PET-MAD, 6 runs (107 atoms): 1,400 to 2,606 s each on 4 vCPUs (AMD EPYC, Intel Xeon).", "r²SCAN relaxation of the glass in our DFT code, 6 runs (107 atoms): 253 to 746 s each on 16 vCPUs (AMD EPYC, Intel Xeon).", "levels of the glass in our DFT code, once with HSE06 and twice with dielectric-dependent PBE0, 6 runs (107 atoms): 296 to 709 s each on 16 vCPUs (Intel Xeon).", "melt and quench of the insulator on the channel with PET-MAD, 10 runs (239 atoms): 594 to 1,401 s each on 16 vCPUs (AMD EPYC, Intel Xeon).", "r²SCAN relaxation of the stack in our DFT code, 10 runs (239 atoms): 313 to 1,068 s each on 16 vCPUs (AMD EPYC, Intel Xeon)."]}